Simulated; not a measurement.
{"step": "Ta(NH3)Cp2* → Ta(NH3)(Cp)* + (Cp)*", "abbreviations": {"Cp": "cyclopentadienyl, C5H5"}, "face": "ε-TaN(10-11)", "about": "Part of a network of reactions for the thermal atomic layer deposition of TaN on itself. The slab was cut from the crystal at rev-vdW-DF2's lattice (a = 5.210, c = 2.913 Å), and is 9.2 Å thick, with its lowest 58% of atoms held and N outermost. In rev-vdW-DF2 it had the lowest surface energy of 12 endings with the film's own formula, of 4 low-index faces that aren't polar, each in its smallest cell. In rev-vdW-DF2's tests of this slab with Cl, CO and an adatom, a finer k-mesh than the energies' moved an energy of adsorption by up to 0.02 eV (0.7%), a wider cell (where the site was the same) by 0.006 eV (0.3%), and more held layers by 0.03 eV (1.1%), where the percentages are of those energies' mean size. Vibrations are taken on a rigid slab, so by the reduced mass the stretch of a bond to one of its N, other than H's, can be a quarter or more too low. The film is taken to be this form of the crystal, though it may grow in another, or be amorphous.", "method": "Plane-wave PAW DFT in our DFT code. rev-vdW-DF2 made the structures and vibrations, from starts that learned potentials proposed, and r²SCAN+rVV10, optB88-vdW and RPBE are single points on those structures. optB88-vdW is close kin to rev-vdW-DF2, so their agreement shows little, and RPBE has no dispersion, so it binds large fragments too weakly. A star marks what is adsorbed. Each fragment is alone in its cell on a clean face, where a film that grows is crowded and rough. Energies are electronic, with no zero-point energy unless they say so. The slab is Ta84N84, with its lowest 98 atoms held, in a cell of 1.96 nm² by 27.5 Å, with a dipole correction. Its k-mesh is 2×2 shifted for structures and 2×2 shifted for energies, which are extrapolated from a Gaussian smearing of 0.2 eV. Each energy had a search for lower electronic states. rev-vdW-DF2's also tested for a magnet, and the other methods have spin only where it found one. Wavenumbers are with the slab held still, so by the reduced mass the stretch of a bond to one of its atoms is too low, by up to about half where that atom is much the lighter. Reactants and products are each at their lowest found, and apart, from runs that aren't among those timed here. Atoms count as bonded within 1.22 times the sum of their covalent radii plus 0.1 Å, and hollows of different stacking aren't told apart.", "search": "The learned potential PET-MAD began 32 scans, and refined the lowest, which it also tried at 24 other places. Another learned potential climbed from 32 copies of the lowest tops. DFT tried 2 of the lowest paths, and a lower one may exist. Moves between sites and conformers are taken to be faster than the step. One calculator jumped between all these structures, which is the likely cause of any warning on its trajectory's energy.", "known_errors": ["Against 15 barriers of small molecules on Ru, Rh, Ir and NiAl, derived from measurements (three are those of functionals that match molecular beams, one of them RPBE), the mean absolute error was 0.41 eV (46% of the mean size) in rev-vdW-DF2, 0.50 (55%) in r²SCAN+rVV10, 0.35 (39%) in optB88-vdW and 0.16 (18%) in RPBE. On average rev-vdW-DF2 put the 7 from the gas 0.56 eV (77%) too low, the 5 splittings on the surface 0.29 eV (31%) too low and the 3 recombinations 0.28 eV (22%) too high. In rev-vdW-DF2, 29 differences between them of over 0.2 eV (0.87 on average) were 58% off, and 86% had the right sign. So rev-vdW-DF2 missed our pass mark (0.2 eV and 25%, with differences under 50% off and 85% right in sign). RPBE met it. Trends between faces are barely tested. No measured case had a halogen, a precursor or a large ligand, or was on Mo or a silicide.", "In all 26 whole reactions that were checked against tabulated enthalpies (of metal halides, carbonyls and RuO₄), all four methods put the way from the gaseous precursor to the film too far uphill, by a mean 1.6 to 1.9 eV a molecule (47% to 57% of the mean size). Their spread doesn't show this error, and how it's shared among the steps is unknown.", "A random 162 steps were searched again on PET-MAD alone, about three times as hard and from another seed. In rev-vdW-DF2 its top was over 0.1 eV lower (about 14% of a typical barrier) in 24, and that much higher in 11. Only 10 of the lower ones were converged saddles that lead to the products, and those were at most 0.5 eV lower.", "As a test of the program alone, VASP made r²SCAN+rVV10 single points on the same structures for 1099 steps of smaller fragments without spin. Its barriers differed from our DFT code's by a mean 0.004 eV (0.6% of their mean size), and by at most 0.03."], "outcome": "On the lowest proposed path DFT couldn't converge this step's saddle, so the barrier is only an estimate, which may be too high or too low. The top is no stationary point: DFT relaxed it with its reacting coordinates held where PET-MAD's path was highest, and with springs on any other bond within the adsorbate that was about to part. ", "reaction_energy_eV": {"rev-vdW-DF2": -0.79, "r²SCAN+rVV10": -0.88, "optB88-vdW": -0.77, "RPBE": -0.86, "range": "0.11 eV, 13% of their mean size (0.11 eV without RPBE)", "signs": "agree"}, "in_rev-vdW-DF2": {"apart": {"Ta(NH3)Cp2*": "Ta to 2 N and 4 Ta; C to 2 Ta (×2); C to 1 Ta (×4); C to 3 Ta; H to 1 Ta (×2)", "Ta(NH3)(Cp)*": "Ta to 2 N and 4 Ta; C to 3 Ta; C to 2 Ta; C to 1 Ta (×2)", "(Cp)*": "C to 1 Ta (×2); C to 2 Ta; C to 3 Ta"}, "at_the_top": {"bonds_to_the_slab_Å": {"Ta1–N(s)": [2.03, 2.33], "Ta1–Ta(s)": [2.98, 2.99, 3.14], "C8–Ta(s)": [2.43], "H9–Ta(s)": [2.19], "C18–Ta(s)": [2.64], "C20–Ta(s)": [2.42]}, "own_bonds_Å": {"Ta1–C2": 2.54, "Ta1–C4": 2.53, "C2–C4": 1.41, "Ta1–C6": 2.38, "C4–C6": 1.42, "Ta1–C8": 2.3, "C6–C8": 1.46, "Ta1–C10": 2.42, "C2–C10": 1.41, "C8–C10": 1.46, "C12–C14": 1.42, "C14–C16": 1.4, "C16–C18": 1.41, "C12–C20": 1.42, "C18–C20": 1.46, "Ta1–N22": 2.39}, "bader_charge_e": 0.31, "bader_charges_e": {"Ta1": 1.49, "C2": -0.11, "C4": -0.12, "C6": -0.18, "C8": -0.41, "C10": -0.19, "C12": -0.08, "C14": -0.1, "C16": -0.07, "C18": -0.22, "C20": -0.29, "N22": -1.05}, "work_function_eV": {"clean": 4.27, "with_it": 3.48}, "d_band_centre_of_the_bonded_atoms_when_clean_eV": 0.92, "largest_move_of_a_slab_atom_Å": 0.12, "wavenumbers_cm-1": "20i 46 51 96 102 105 113 128 145 159 162 186 216 243 244 277 289 294 320 565 576 582 591 594 655 662 693 731 743 750 781 814 816 824 839 854 857 914 929 945 966 1005 1016 1032 1045 1063 1067 1100 1105 1208 1225 1234 1286 1311 1355 1356 1407 1411 1414 1424 1582 1607 2797 3029 3077 3111 3114 3132 3133 3148 3152 3155 3185 3340 3432", "structure_Å": "Ta1 0.00 0.00 1.26; C2 -0.67 1.19 3.40; H3 -1.58 0.99 3.95; C4 0.58 0.58 3.65; H5 0.76 -0.16 4.42; C6 1.53 1.07 2.72; H7 2.60 0.88 2.71; C8 0.85 2.05 1.89; H9 1.37 2.94 1.49; C10 -0.54 2.10 2.33; H11 -1.28 2.82 1.98; C12 -3.36 -0.29 2.33; H13 -3.30 0.77 2.55; C14 -2.41 -1.28 2.69; H15 -1.53 -1.12 3.29; C16 -2.89 -2.54 2.27; H17 -2.42 -3.50 2.45; C18 -4.15 -2.35 1.66; H19 -4.92 -3.12 1.66; C20 -4.46 -0.93 1.69; H21 -5.49 -0.56 1.77; N22 0.88 -1.88 2.44; H23 0.30 -2.27 3.20; H24 0.99 -2.64 1.75; H25 1.81 -1.71 2.84; Ta(s) -1.69 -0.79 -1.27; Ta(s) 1.60 -1.33 -0.88; N(s) -0.60 0.99 -0.76; Ta(s) 1.36 2.00 -0.49; N(s) -0.28 -1.62 0.06; Ta(s) -4.12 -3.25 -0.82; Ta(s) -4.32 0.16 -0.46"}}, "notes": ["Whatever has over nine atoms other than H is in a wider cell than the rest. Each energy is taken against its own cell's clean slab.", "Another path has a saddle in rev-vdW-DF2, at +0.65 eV from this top."], "run_times": ["a search for a fragment's poses with the learned potential PET-MAD (193 atoms): 2,457 s on 16 vCPUs (AMD EPYC).", "a search for a step's saddles with the learned potential PET-MAD (193 atoms): 4,939 s on 16 vCPUs (AMD EPYC).", "rev-vdW-DF2 search for a saddle and its ends in our DFT code, with the learned potential PET-MAD choosing the steps (193 atoms): 19,946 s on 16 vCPUs (Intel Xeon).", "rev-vdW-DF2 relaxation of a slab in our DFT code (168 atoms): 202 s on 16 vCPUs (Intel Xeon).", "a run of our DFT code that needed more memory, 2 runs (168 to 193 atoms): 312 to 444 s each on 16 vCPUs (AMD EPYC).", "rev-vdW-DF2 single point on a slab in our DFT code, with a search for lower electronic states, 2 runs (168 to 193 atoms): 890 to 1,108 s each on 32 vCPUs (AMD EPYC, Intel Xeon).", "r²SCAN+rVV10 single point on a slab in our DFT code, with a search for lower electronic states, 2 runs (168 to 193 atoms): 1,000 to 1,393 s each on 16 vCPUs (Intel Xeon).", "optB88-vdW single point on a slab in our DFT code, with a search for lower electronic states, 2 runs (168 to 193 atoms): 411 to 496 s each on 16 vCPUs (AMD EPYC, Intel Xeon).", "RPBE single point on a slab in our DFT code, with a search for lower electronic states, 2 runs (168 to 193 atoms): 175 to 431 s each on 16 vCPUs (AMD EPYC, Intel Xeon).", "rev-vdW-DF2 single point on a slab in our DFT code, with a search for lower electronic states (168 atoms): 192 s on 16 vCPUs (AMD EPYC).", "searches for saddles and their ends with a learned potential, and not DFT (193 atoms): 46 s on one shared H100.", "rev-vdW-DF2 force constants of an adsorbate by finite differences in our DFT code, 5 runs (193 atoms): 3,269 to 5,690 s each on 16 vCPUs (AMD EPYC, Intel Xeon)."]}